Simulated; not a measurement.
{"material": "monolayer HfS₂ on Ti(10-10)", "family": "contacts to monolayer semiconductors", "design": {"channel": "HfS2", "contact": "Ti", "face": "(10-10)"}, "system": "monolayer HfS₂ on Ti(10-10)", "channel": "HfS₂", "contact": "Ti", "contact_structure": "hcp", "contact_face": "(10-10)", "method": "One unstrained sheet on a slab of the contact, relaxed in r²SCAN+rVV10 by our DFT code, with 0.1 eV of Gaussian smearing, from a structure that the learned potential PET-MAD had chosen and relaxed. The free sheet's HSE06 band edges, with spin–orbit shifts from r²SCAN in VASP, are placed by the electrostatic potential at the sheet's innermost atoms. The values are the cells' weighted mean.", "check_against_measurements": {"summary": "Against published spectra of 18 monolayers on clean conductors (such as those of Bruix et al.), hole barriers were 0.20 eV off (root mean square, and 0.64 at worst), and the change from one channel to another 0.13 eV off, while three monolayer transistors' electron barriers (Xing et al. and Liu et al.) were 0.16 to 0.63 eV under the calculated ones. The change from one contact to another is much less sure: in those spectra it was 0.23 eV off, no better than predicting no change (0.20), and in devices, mostly of thicker flakes that were calculated as one sheet, it was 0.34 eV off against 0.42, a gain that rests on one laboratory's series, with only 5 of 14 large calculated changes measured at half their size or more. One more measured contact gave no result, as its relaxation didn't settle. A later comparison, with one spectrum each of MoSSe, WSSe, PtTe₂, phosphorene, arsenene and PbI₂ (such as that of Sakano et al.), was worse: their hole barriers were 0.38 eV off (0.73 for phosphorene), and a change of channel 0.41 eV, against 0.73 for predicting none. Beyond those, only the dichalcogenides of Mo and W, PtSe₂, InSe and GaSe were compared. The other properties, the metallic compounds and most of the other contacts weren't.", "properties": {"electron barrier": {"bar": "missed, with an error of 0.23 eV in a change of contact in spectra, against 0.20 for predicting no change, though it met the bar in devices and, over all the spectra, for a change of channel", "least_change_taken_as_resolved": "0.45 eV"}, "hole barrier": {"bar": "missed, with an error of 0.23 eV in a change of contact in spectra, against 0.20 for predicting no change, though it met the bar in devices and, over all the spectra, for a change of channel", "least_change_taken_as_resolved": "0.45 eV"}}, "failed": {"a barrier's change between two contacts, against spectra": "an error in a change of 0.23 eV, against a bar of 0.40 and 0.20 for predicting no change, though it beat that against devices"}}, "limits": "This is an ideal, clean and static contact to an undoped sheet, unlike a metal that is evaporated straight onto one. The free sheet's edges are moved rigidly, which leaves out the contact's screening of the gap and the mixing of their states. Barriers read from transistors can be far lower. Only pure Fe, Co and Ni have spin, and no charge density wave is looked for, though a contact's free top layer can relax into one. The sheet can shift one thin slab's work function by up to about 0.3 eV.", "caution": "Some of these results are doubtful; see the notes after them.", "definitions": "The electron barrier is the sheet's conduction edge less the Fermi level, and the hole barrier the Fermi level less its valence edge. The spacing is between the two facing planes of atoms. The work of separation parts the two without letting either relax.", "free_sheet": {"structure": "1T", "lattice_A": [3.633, 3.633], "ionisation_energy_eV": 6.946, "electron_affinity_eV": 4.893}, "values": {"electron_barrier_eV": 0.584, "hole_barrier_eV": 1.469, "work_function_of_slab_underside_eV": 3.844, "vacuum_level_change_on_adding_sheet_eV": 1.3, "rigid_work_of_separation_J_per_m2": 3.116, "spacing_between_outer_planes_A": 1.428}, "cells": [{"contact_thickness": "8 planes", "contact_strains": [0.0032, -0.0383], "area_A2": 91.46, "weight": 0.5, "values": {"electron_barrier_eV": 0.585, "hole_barrier_eV": 1.468, "work_function_of_slab_underside_eV": 3.847, "vacuum_level_change_on_adding_sheet_eV": 1.298, "rigid_work_of_separation_J_per_m2": 3.114, "spacing_between_outer_planes_A": 1.427}, "largest_force_eV_per_A": 0.018, "structure_from_learned_potential": {"cell_A": [[-1.817, 9.439, 0.0], [-9.083, -3.146, 0.0], [0.0, 0.0, 27.358]], "symbols": ["Hf", "S", "S", "Hf", "S", "S", "Hf", "S", "S", "Hf", "S", "S", "Hf", "S", "S", "Hf", "S", "S", "Hf", "S", "S", "Hf", "S", "S", "Ti", "Ti", "Ti", "Ti", "Ti", "Ti", "Ti", "Ti", "Ti", "Ti", "Ti", "Ti", "Ti", "Ti", "Ti", "Ti", "Ti", "Ti", "Ti", "Ti", "Ti", "Ti", "Ti", "Ti", "Ti", "Ti", "Ti", "Ti", "Ti", "Ti", "Ti", "Ti", "Ti", "Ti", "Ti", "Ti", "Ti", "Ti", "Ti", "Ti", "Ti", "Ti", "Ti", "Ti", "Ti", "Ti", "Ti", "Ti", "Ti", "Ti", "Ti", "Ti", "Ti", "Ti", "Ti", "Ti"], "positions_A": [[-8.929, -0.532, 18.983], [-8.84, 1.582, 20.358], [-7.058, 0.387, 17.372], [-10.749, 2.546, 18.924], [-10.684, 4.831, 19.943], [-8.711, 3.33, 17.461], [-5.102, -0.592, 18.768], [-5.038, 1.482, 20.172], [-3.558, 0.564, 16.937], [-6.916, 2.547, 18.996], [-6.989, 4.821, 19.947], [-5.407, 3.405, 16.992], [-8.883, 5.709, 18.438], [-8.777, 7.736, 20.061], [-7.038, 6.856, 17.017], [-1.572, -0.416, 18.394], [-1.703, 1.475, 20.095], [0.32, 0.92, 17.148], [-3.37, 2.663, 18.515], [-3.516, 4.645, 20.14], [-1.409, 3.829, 17.268], [-5.089, 5.66, 18.413], [-5.04, 7.752, 19.892], [-3.04, 6.843, 16.978], [-0.303, -0.626, 15.561], [-1.665, 1.871, 16.018], [-5.45, -0.427, 15.685], [-3.396, 4.574, 16.087], [-7.172, 2.064, 15.712], [-5.066, 7.012, 15.642], [-9.145, 4.001, 15.315], [-2.582, 6.572, 14.435], [-2.795, -0.109, 14.525], [-8.202, 6.529, 14.82], [-4.44, 2.143, 14.95], [-8.07, -0.762, 15.012], [-6.212, 4.423, 14.747], [-9.84, 1.163, 14.69], [-9.991, 5.169, 13.124], [-0.908, 1.124, 13.124], [-4.542, -1.573, 13.124], [-2.725, 3.371, 13.124], [-6.358, 0.674, 13.124], [-4.542, 5.619, 13.124], [-8.175, 2.922, 13.124], [-1.817, 5.843, 12.117], [-3.633, 8.091, 12.117], [-7.266, 5.394, 12.117], [-3.633, 0.899, 12.117], [-7.266, -1.798, 12.117], [-5.45, 3.146, 12.117], [-9.083, 0.45, 12.117], [-9.083, 4.045, 10.518], [0.0, 0.0, 10.518], [-5.45, 6.742, 10.518], [-1.817, 2.248, 10.518], [-5.45, -0.45, 10.518], [-3.633, 4.495, 10.518], [-7.266, 1.798, 10.518], [-9.991, 1.573, 9.488], [-2.725, 6.967, 9.488], [-6.358, 4.27, 9.488], [-2.725, -0.225, 9.488], [-8.175, 6.518, 9.488], [-4.542, 2.023, 9.488], [-8.175, -0.674, 9.488], [-8.175, 2.922, 7.966], [-9.991, 5.169, 7.966], [-4.542, 5.619, 7.966], [-0.908, 1.124, 7.966], [-4.542, -1.573, 7.966], [-2.725, 3.371, 7.966], [-6.358, 0.674, 7.966], [-9.083, 0.45, 7.0], [-1.817, 5.843, 7.0], [-5.45, 3.146, 7.0], [-3.633, 8.091, 7.0], [-7.266, 5.394, 7.0], [-3.633, 0.899, 7.0], [-7.266, -1.798, 7.0]]}, "structure_after_dft": {"cell_A": [[-1.817, 9.439, 0.0], [-9.083, -3.146, 0.0], [0.0, 0.0, 27.358]], "symbols": ["Hf", "S", "S", "Hf", "S", "S", "Hf", "S", "S", "Hf", "S", "S", "Hf", "S", "S", "Hf", "S", "S", "Hf", "S", "S", "Hf", "S", "S", "Ti", "Ti", "Ti", "Ti", "Ti", "Ti", "Ti", "Ti", "Ti", "Ti", "Ti", "Ti", "Ti", "Ti", "Ti", "Ti", "Ti", "Ti", "Ti", "Ti", "Ti", "Ti", "Ti", "Ti", "Ti", "Ti", "Ti", "Ti", "Ti", "Ti", "Ti", "Ti", "Ti", "Ti", "Ti", "Ti", "Ti", "Ti", "Ti", "Ti", "Ti", "Ti", "Ti", "Ti", "Ti", "Ti", "Ti", "Ti", "Ti", "Ti", "Ti", "Ti", "Ti", "Ti", "Ti", "Ti"], "positions_A": [[-8.904, -0.536, 18.967], [-8.792, 1.588, 20.278], [-7.016, 0.339, 17.321], [-10.757, 2.492, 18.816], [-10.654, 4.79, 19.842], [-8.662, 3.285, 17.421], [-5.035, -0.579, 18.735], [-5.023, 1.466, 20.124], [-3.549, 0.542, 16.882], [-6.852, 2.616, 18.958], [-6.957, 4.843, 19.925], [-5.384, 3.395, 16.951], [-8.859, 5.666, 18.374], [-8.733, 7.73, 19.993], [-7.01, 6.834, 16.968], [-1.593, -0.453, 18.337], [-1.669, 1.444, 20.039], [0.312, 0.911, 17.138], [-3.334, 2.638, 18.453], [-3.485, 4.624, 20.094], [-1.363, 3.781, 17.237], [-5.047, 5.637, 18.374], [-5.021, 7.726, 19.867], [-3.039, 6.828, 16.946], [-0.281, -0.646, 15.548], [-1.67, 1.862, 15.944], [-5.442, -0.443, 15.622], [-3.329, 4.553, 16.052], [-7.165, 2.031, 15.682], [-5.022, 6.988, 15.617], [-9.188, 3.957, 15.298], [-2.593, 6.573, 14.432], [-2.761, -0.16, 14.511], [-8.192, 6.448, 14.817], [-4.42, 2.149, 14.923], [-8.013, -0.752, 15.105], [-6.16, 4.39, 14.757], [-9.797, 1.106, 14.664], [-9.991, 5.169, 13.091], [-0.908, 1.124, 13.091], [-4.542, -1.573, 13.091], [-2.725, 3.371, 13.091], [-6.358, 0.674, 13.091], [-4.542, 5.619, 13.091], [-8.175, 2.922, 13.091], [-1.817, 5.843, 12.14], [-3.633, 8.091, 12.14], [-7.266, 5.394, 12.14], [-3.633, 0.899, 12.14], [-7.266, -1.798, 12.14], [-5.45, 3.146, 12.14], [-9.083, 0.45, 12.14], [-9.083, 4.045, 10.523], [0.0, 0.0, 10.523], [-5.45, 6.742, 10.523], [-1.817, 2.248, 10.523], [-5.45, -0.45, 10.523], [-3.633, 4.495, 10.523], [-7.266, 1.798, 10.523], [-9.991, 1.573, 9.575], [-2.725, 6.967, 9.575], [-6.358, 4.27, 9.575], [-2.725, -0.225, 9.575], [-8.175, 6.518, 9.575], [-4.542, 2.023, 9.575], [-8.175, -0.674, 9.575], [-8.175, 2.922, 7.978], [-9.991, 5.169, 7.978], [-4.542, 5.619, 7.978], [-0.908, 1.124, 7.978], [-4.542, -1.573, 7.978], [-2.725, 3.371, 7.978], [-6.358, 0.674, 7.978], [-9.083, 0.45, 7.084], [-1.817, 5.843, 7.084], [-5.45, 3.146, 7.084], [-3.633, 8.091, 7.084], [-7.266, 5.394, 7.084], [-3.633, 0.899, 7.084], [-7.266, -1.798, 7.084]]}}, {"contact_thickness": "10 planes", "contact_strains": [0.0032, -0.0383], "area_A2": 91.46, "weight": 0.5, "values": {"electron_barrier_eV": 0.584, "hole_barrier_eV": 1.469, "work_function_of_slab_underside_eV": 3.841, "vacuum_level_change_on_adding_sheet_eV": 1.303, "rigid_work_of_separation_J_per_m2": 3.117, "spacing_between_outer_planes_A": 1.428}, "largest_force_eV_per_A": 0.018, "structure_from_learned_potential": {"cell_A": [[-1.817, 9.439, 0.0], [-9.083, -3.146, 0.0], [0.0, 0.0, 29.977]], "symbols": ["Hf", "S", "S", "Hf", "S", "S", "Hf", "S", "S", "Hf", "S", "S", "Hf", "S", "S", "Hf", "S", "S", "Hf", "S", "S", "Hf", "S", "S", "Ti", "Ti", "Ti", "Ti", "Ti", "Ti", "Ti", "Ti", "Ti", "Ti", "Ti", "Ti", "Ti", "Ti", "Ti", "Ti", "Ti", "Ti", "Ti", "Ti", "Ti", "Ti", "Ti", "Ti", "Ti", "Ti", "Ti", "Ti", "Ti", "Ti", "Ti", "Ti", "Ti", "Ti", "Ti", "Ti", "Ti", "Ti", "Ti", "Ti", "Ti", "Ti", "Ti", "Ti", "Ti", "Ti", "Ti", "Ti", "Ti", "Ti", "Ti", "Ti", "Ti", "Ti", "Ti", "Ti", "Ti", "Ti", "Ti", "Ti", "Ti", "Ti", "Ti", "Ti", "Ti", "Ti", "Ti", "Ti", "Ti", "Ti"], "positions_A": [[-10.53, 5.201, 21.03], [-10.482, 7.291, 22.51], [-8.481, 6.385, 19.594], [-12.358, 8.387, 21.384], [-12.296, 10.461, 22.788], [-10.817, 9.543, 19.554], [-7.109, 5.233, 21.541], [-7.044, 7.518, 22.564], [-5.069, 6.021, 20.08], [-8.832, 8.563, 21.014], [-8.961, 10.455, 22.713], [-6.938, 9.897, 19.769], [-10.628, 11.642, 21.132], [-10.774, 13.624, 22.756], [-8.667, 12.81, 19.885], [-3.277, 5.233, 21.615], [-3.345, 7.507, 22.568], [-1.766, 6.094, 19.609], [-5.241, 8.398, 21.065], [-5.135, 10.427, 22.681], [-3.4, 9.542, 19.635], [-7.105, 11.595, 21.599], [-7.017, 13.709, 22.977], [-5.234, 12.514, 19.988], [0.389, 0.262, 18.261], [-1.81, 2.26, 18.302], [-5.749, -1.083, 18.176], [-3.534, 4.752, 18.327], [-7.107, 1.411, 18.637], [-5.513, 6.686, 17.934], [-8.836, 4.115, 18.705], [-2.571, 7.108, 17.362], [-2.743, -0.226, 17.432], [-8.028, 6.112, 17.05], [-4.426, 1.923, 17.64], [-8.24, -0.566, 17.14], [-6.196, 3.844, 17.303], [-9.882, 1.684, 17.568], [-9.991, 5.169, 15.744], [-0.908, 1.124, 15.744], [-4.542, -1.573, 15.744], [-2.725, 3.371, 15.744], [-6.358, 0.674, 15.744], [-4.542, 5.619, 15.744], [-8.175, 2.922, 15.744], [-1.817, 5.843, 14.733], [-3.633, 8.091, 14.733], [-7.266, 5.394, 14.733], [-3.633, 0.899, 14.733], [-7.266, -1.798, 14.733], [-5.45, 3.146, 14.733], [-9.083, 0.45, 14.733], [-9.083, 4.045, 13.125], [0.0, 0.0, 13.125], [-5.45, 6.742, 13.125], [-1.817, 2.248, 13.125], [-5.45, -0.45, 13.125], [-3.633, 4.495, 13.125], [-7.266, 1.798, 13.125], [-9.991, 1.573, 12.114], [-2.725, 6.967, 12.114], [-6.358, 4.27, 12.114], [-2.725, -0.225, 12.114], [-8.175, 6.518, 12.114], [-4.542, 2.023, 12.114], [-8.175, -0.674, 12.114], [-8.175, 2.922, 10.524], [-9.991, 5.169, 10.524], [-4.542, 5.619, 10.524], [-0.908, 1.124, 10.524], [-4.542, -1.573, 10.524], [-2.725, 3.371, 10.524], [-6.358, 0.674, 10.524], [-9.083, 0.45, 9.489], [-1.817, 5.843, 9.489], [-5.45, 3.146, 9.489], [-3.633, 8.091, 9.489], [-7.266, 5.394, 9.489], [-3.633, 0.899, 9.489], [-7.266, -1.798, 9.489], [-7.266, 1.798, 7.971], [-9.083, 4.045, 7.971], [-3.633, 4.495, 7.971], [0.0, 0.0, 7.971], [-5.45, 6.742, 7.971], [-1.817, 2.248, 7.971], [-5.45, -0.45, 7.971], [-8.175, -0.674, 7.0], [-9.991, 1.573, 7.0], [-4.542, 2.023, 7.0], [-2.725, 6.967, 7.0], [-6.358, 4.27, 7.0], [-2.725, -0.225, 7.0], [-8.175, 6.518, 7.0]]}, "structure_after_dft": {"cell_A": [[-1.817, 9.439, 0.0], [-9.083, -3.146, 0.0], [0.0, 0.0, 29.977]], "symbols": ["Hf", "S", "S", "Hf", "S", "S", "Hf", "S", "S", "Hf", "S", "S", "Hf", "S", "S", "Hf", "S", "S", "Hf", "S", "S", "Hf", "S", "S", "Ti", "Ti", "Ti", "Ti", "Ti", "Ti", "Ti", "Ti", "Ti", "Ti", "Ti", "Ti", "Ti", "Ti", "Ti", "Ti", "Ti", "Ti", "Ti", "Ti", "Ti", "Ti", "Ti", "Ti", "Ti", "Ti", "Ti", "Ti", "Ti", "Ti", "Ti", "Ti", "Ti", "Ti", "Ti", "Ti", "Ti", "Ti", "Ti", "Ti", "Ti", "Ti", "Ti", "Ti", "Ti", "Ti", "Ti", "Ti", "Ti", "Ti", "Ti", "Ti", "Ti", "Ti", "Ti", "Ti", "Ti", "Ti", "Ti", "Ti", "Ti", "Ti", "Ti", "Ti", "Ti", "Ti", "Ti", "Ti", "Ti", "Ti"], "positions_A": [[-10.496, 5.187, 20.98], [-10.469, 7.278, 22.472], [-8.485, 6.38, 19.552], [-12.298, 8.414, 21.34], [-12.285, 10.458, 22.729], [-10.814, 9.533, 19.488], [-7.115, 5.188, 21.423], [-7.02, 7.487, 22.45], [-5.023, 5.992, 20.03], [-8.858, 8.542, 20.943], [-8.931, 10.437, 22.646], [-6.948, 9.898, 19.743], [-10.595, 11.628, 21.056], [-10.746, 13.615, 22.697], [-8.624, 12.774, 19.838], [-3.215, 5.317, 21.565], [-3.318, 7.541, 22.54], [-1.748, 6.097, 19.56], [-5.221, 8.369, 20.992], [-5.096, 10.432, 22.603], [-3.376, 9.527, 19.573], [-7.084, 11.601, 21.568], [-6.971, 13.724, 22.883], [-5.196, 12.478, 19.926], [0.429, 0.248, 18.224], [-1.807, 2.256, 18.23], [-5.734, -1.094, 18.151], [-3.53, 4.734, 18.288], [-7.116, 1.41, 18.552], [-5.569, 6.639, 17.903], [-8.775, 4.106, 18.654], [-2.529, 7.084, 17.36], [-2.75, -0.294, 17.421], [-8.056, 6.135, 17.028], [-4.375, 1.946, 17.717], [-8.216, -0.604, 17.114], [-6.157, 3.796, 17.263], [-9.864, 1.702, 17.54], [-9.991, 5.169, 15.695], [-0.908, 1.124, 15.695], [-4.542, -1.573, 15.695], [-2.725, 3.371, 15.695], [-6.358, 0.674, 15.695], [-4.542, 5.619, 15.695], [-8.175, 2.922, 15.695], [-1.817, 5.843, 14.742], [-3.633, 8.091, 14.742], [-7.266, 5.394, 14.742], [-3.633, 0.899, 14.742], [-7.266, -1.798, 14.742], [-5.45, 3.146, 14.742], [-9.083, 0.45, 14.742], [-9.083, 4.045, 13.103], [0.0, 0.0, 13.103], [-5.45, 6.742, 13.103], [-1.817, 2.248, 13.103], [-5.45, -0.45, 13.103], [-3.633, 4.495, 13.103], [-7.266, 1.798, 13.103], [-9.991, 1.573, 12.174], [-2.725, 6.967, 12.174], [-6.358, 4.27, 12.174], [-2.725, -0.225, 12.174], [-8.175, 6.518, 12.174], [-4.542, 2.023, 12.174], [-8.175, -0.674, 12.174], [-8.175, 2.922, 10.541], [-9.991, 5.169, 10.541], [-4.542, 5.619, 10.541], [-0.908, 1.124, 10.541], [-4.542, -1.573, 10.541], [-2.725, 3.371, 10.541], [-6.358, 0.674, 10.541], [-9.083, 0.45, 9.597], [-1.817, 5.843, 9.597], [-5.45, 3.146, 9.597], [-3.633, 8.091, 9.597], [-7.266, 5.394, 9.597], [-3.633, 0.899, 9.597], [-7.266, -1.798, 9.597], [-7.266, 1.798, 7.99], [-9.083, 4.045, 7.99], [-3.633, 4.495, 7.99], [0.0, 0.0, 7.99], [-5.45, 6.742, 7.99], [-1.817, 2.248, 7.99], [-5.45, -0.45, 7.99], [-8.175, -0.674, 7.099], [-9.991, 1.573, 7.099], [-4.542, 2.023, 7.099], [-2.725, 6.967, 7.099], [-6.358, 4.27, 7.099], [-2.725, -0.225, 7.099], [-8.175, 6.518, 7.099]]}}], "notes_on_the_results": {"notes": ["in the first cell, the contact's top atoms have rearranged, by up to 0.69 Å over the learned potential's relaxation and DFT's, while the slab's underside was held flat, so the barriers and the step in the vacuum level include any change that this makes in the contact", "in the first cell, the atoms of the sheet's lowest plane lie from 1.20 to 1.74 Å over the contact's top plane, and the barriers are means over places that differ by up to 0.68 eV", "in the second cell, the contact's top atoms have rearranged, by up to 0.69 Å over the learned potential's relaxation and DFT's, while the slab's underside was held flat, so the barriers and the step in the vacuum level include any change that this makes in the contact", "in the second cell, the atoms of the sheet's lowest plane lie from 1.20 to 1.74 Å over the contact's top plane, and the barriers are means over places that differ by up to 0.69 eV", "a bond in the sheet has changed by over 10%, so the barriers only say where the free sheet's edges would lie"]}, "run_times": ["starting structure from the learned potential PET-MAD, 2 runs (80 to 94 atoms): 104 to 106 s each on 16 vCPUs (AMD EPYC).", "r²SCAN+rVV10 relaxation in our DFT code, 2 runs (80 to 94 atoms): 624 to 1,435 s each on 16 vCPUs (AMD EPYC).", "r²SCAN+rVV10 single point in our DFT code, 2 runs (80 to 94 atoms): 165 to 169 s each on 60 vCPUs (AMD EPYC, Intel Xeon).", "r²SCAN+rVV10 single points on the whole and its two parts in our DFT code, 2 runs (80 to 94 atoms): 298 to 518 s each on 16 vCPUs (AMD EPYC, Intel Xeon)."]}